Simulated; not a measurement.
{"formula": "MnTa2O6", "space_group": "P4_2/mnm", "property": "orbital make-up of the electronic states", "method": {"name": "r²SCAN+U (U = 1.7 eV on Mn), with Löwdin's projections of the states", "program": "our DFT code", "known_error": "In our tests on eleven compounds of Cr to Ni, VASP's U, which acts on other orbitals than our DFT code's, gave the d states 1 to 9 points more of the valence edge, in one made the lowest empty state another band's, and moved the d states' centre up by up to 0.4 eV and the anion's p down by up to 0.6 in the five where those were compared, while another choice of orbitals often changes a share by 10 to 60% of itself."}, "notes": ["Our DFT code projects the states on free atoms' orbitals, made orthogonal by Löwdin's method, and our own script averages over energy, so counts and shares are approximate.", "A shell's centre is the mean energy of the middle 80% of its filled states, over all its element's atoms, and its marks are the means around their 10% and 90% points. Its count includes its share of the bonds, so a formally empty shell has one too.", "What a shell has below the lowest energy that is counted, as in the 2s bands of N, O and F, is left out, so its count can be short.", "Energies are from the valence-band top, and states are counted down to −12 eV. A shell may have gaps between its marks, so its centre is a mean and needn't be a level. Weight in a distant band can pull a mark far out, and the centre too.", "The U lowers the filled states of the shell that it acts on and raises the empty ones, so these figures depend on its size.", "The shares of the highest filled and the lowest empty state are means over any states that are degenerate with them. Those within 0.3 eV can differ, since a flatter band nearby can outweigh that state.", "The rest of the states lies in shells that aren't named, such as most elements' outer s, or in no orbital, as between the atoms. Most metals' empty p shells aren't projected on, so their neighbours' counts and shares take in part of that weight.", "These states are calculated without spin–orbit coupling, which would split Ta 5d.", "The remaining notes are on the crystal's structure and ground state.", "In our tests on oxides of divalent Mn or Ni, the gap in r²SCAN with a U was mostly too narrow, by up to 1.8 eV.", "r²SCAN+U can choose the wrong magnetic order, or give one to a crystal that really has none."], "values": {"filled_shells": {"Mn 3d": {"electrons_per_atom": 5.1, "centre_eV": -2.27, "lower_mark_eV": -5.0, "upper_mark_eV": -0.2}, "Ta 5d": {"electrons_per_atom": 2.3, "centre_eV": -5.14, "lower_mark_eV": -6.6, "upper_mark_eV": -2.8}, "O 2p": {"electrons_per_atom": 5.0, "centre_eV": -3.81, "lower_mark_eV": -6.1, "upper_mark_eV": -1.8}}, "shares_within_0.3_eV_of_the_valence_band_top_percent": {"Mn 3d": 53, "O 2p": 37, "Ta 5d": 6, "the rest": 4}, "shares_within_0.3_eV_of_the_conduction_band_bottom_percent": {"Ta 5d": 89, "O 2p": 9, "Mn 3d": 2, "the rest": 1}, "shares_of_the_highest_filled_state_percent": {"Mn 3d": 54, "O 2p": 39, "Ta 5d": 3, "the rest": 5}, "shares_of_the_lowest_empty_state_percent": {"Ta 5d": 92, "O 2p": 5, "Mn 3d": 2, "the rest": 1}}, "structure": {"cell": {"a": 4.78, "c": 9.316}, "sites": [["Mn", "2a", 0, 0, 0], ["Ta", "4e", 0, 0, 0.3324], ["O", "4f", 0.315, 0.315, 0], ["O", "8j", 0.2929, 0.2929, 0.3182]], "relaxed_in": "r²SCAN+U (U = 1.7 eV on Mn)", "starting_structure": "a guess, made by putting other elements into another crystal's structure, and relaxing or resizing it with learned potentials"}, "ground_state": {"method": "r²SCAN+U", "program": "our DFT code", "energy_above_hull_meV_per_atom": 10, "magnetic_order": "antiferromagnetic"}, "notes_on_the_results": {"notes": ["The remaining notes are on the crystal's structure and ground state.", "The crystal's relaxation began in space group P2_1/c with 18 atoms in the primitive cell, and ended within 0.03 Å of the higher symmetry of space group P4_2/mnm.", "The crystal lies 10 meV per atom above another structure of this formula, a measured one (COD 8103683) in space group Pbcn."]}, "run_times": {"this_property": ["Our DFT code, r²SCAN+U single point with density of states (36 atoms, 54 k-points, 432-point k-mesh for the density of states, spin-polarised): 3.9 min on 16 vCPUs (AMD EPYC)."]}}